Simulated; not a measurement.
{"formula": "MnAu2I4", "space_group": "I-42m", "property": "refractive index and optical absorption", "method": {"name": "r²SCAN+U+rVV10 by independent particles, moved to HSE06's gap, without excitons, local fields, phonons or spin–orbit coupling", "program": "dft", "known_error": "We have no test on magnets, and in our tests on 54 other crystals with direct gaps over 1.2 eV, it missed the refractive index measured below the gap by 3% on average."}, "notes": ["The onsets share the error of HSE06's gap. We have no test on such magnets, and in our tests on 44 magnetic insulators of 3d metals HSE06 missed the measured gap by 0.7 eV on average.", "The remaining notes are on the crystal's structure and ground state.", "In our tests on five chlorides and bromides, the gap in r²SCAN with a U was up to 1.5 eV too narrow.", "With spin–orbit coupling a gap in r²SCAN+U+rVV10 is usually too narrow, so it needn't be nearer the real one than the gap without.", "r²SCAN+U+rVV10 can choose the wrong magnetic order, or give one to a crystal that really has none."], "caution": "Some of these results are doubtful; see the notes after them.", "structure": {"cell": {"a": 6.377, "c": 11.92}, "sites": [["Mn", "2a", 0, 0, 0], ["Au", "4d", 0, 0.5, 0.25], ["I", "8i", 0.2627, 0.2627, 0.114]], "relaxed_in": "r²SCAN+U+rVV10 (U = 1.7 eV on Mn)", "starting_structure": "a calculated one from the Alexandria database"}, "values": {"refractive_index_at_long_wavelengths": 2.35, "electronic_permittivity": 5.5, "refractive_index_at_589_nm": 2.58, "refractive_index_at_589_nm_by_polarisation": {"across c": 2.61, "along c": 2.51}, "birefringence_at_long_wavelengths": 0.039, "birefringence_at_589_nm": 0.101, "abbe_number": null, "onset_of_direct_absorption_at_1_per_μm_eV": 2.23, "onset_above_band_gap_eV": 0.03, "onset_of_direct_absorption_at_10_per_μm_eV": 3.2, "direct_absorption_at_589_nm_per_μm": 0, "efficiency_of_an_ideal_solar_cell_0.5_μm_thick_by_direct_absorption_percent": 17.3}, "ground_state": {"method": "r²SCAN+U+rVV10", "program": "dft", "energy_above_hull_meV_per_atom": 138, "magnetic_order": "antiferromagnetic"}, "notes_on_the_results": {"notes": ["Every transition is moved up by 0.69 eV, which makes the least direct gap 2.20 eV, as in HSE06. That is also its band gap.", "The transition across r²SCAN+U+rVV10's least direct gap is allowed: its Kane energy 2|p|²/m is 3.35 eV, as a mean over polarisations (5.0 across c and 0.00 along c). That is summed over the 2 transitions within about 0.03 eV of the lowest.", "Some polarisation reaches 1 per μm at 2.21 eV, and at 2.48 eV all of them do, a spread of 0.27 eV. By axis, it is first reached at 2.21 eV across c and 2.48 eV along c.", "Up to 9 eV, the mean ε₂, smoothed by 0.1 eV, has peaks of 5.5 at 3.7 eV and 9.2 at 7.5 eV.", "The mean index rises by 0.1912 from 656 to 486 nm, for an Abbe number of 8.3, which doesn't count, since the crystal absorbs at or near those wavelengths.", "Sunlight (AM1.5G) offers 10.7 mA/cm² above the band gap of 2.20 eV, of which a film 500 nm thick on a mirror, with no reflection at its front, absorbs 9.9. With only the radiative loss of a perfect absorber with that gap, a film's efficiency would be 17.3%.", "In a magnet one shift for all transitions is crude, and those within an ion's own shell, which colour many such crystals, are missing. If p, d or f levels of Au and I form a band edge, spin–orbit coupling mixes them, which can shrink the spread between polarisations.", "Spin–orbit coupling, which is left out, narrows the band gap by an estimated 0.18 eV, and may move the onsets by as much. The absorption at 589 nm could then be much stronger."]}, "run_times": {"this_property": ["HSE06 single point with band energies (14 atoms, 18 k-points, bands at 3 k-points, spin-polarised): 1.9 min on 16 vCPUs (Intel Xeon).", "r²SCAN+U+rVV10 single point with independent-particle optics (14 atoms, 72 k-points, 214 bands, k·p interpolation between the k-points, spin-polarised): 2.1 min on 16 vCPUs (Intel Xeon).", "r²SCAN+U+rVV10 single point with independent-particle optics (14 atoms, 72 k-points, 1 k-point for the optics, 39 empty bands, spin-polarised): 63 s on 16 vCPUs (Intel Xeon).", "Together these used 80 vCPU-minutes."]}}